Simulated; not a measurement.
{"formula": "In3BiTe", "space_group": "P2_1/m", "property": "surface energy and work function", "of": {"face": "(0 0 1)", "termination": "In, with Te at 1.78 Å beneath it as cut"}, "method": {"name": "r²SCAN+rVV10 on a slab", "program": "dft", "known_error": "In our r²SCAN tests, work functions were 0.2 eV too low on average and up to 0.7 (37 faces of 16 crystals), and five elements' mean surface energies within 21% of measurement; compounds' are untested."}, "notes": ["The surface stress is rough: in our test on one face of a metal, it went from 0.8 to 1.9 N/m with the mesh and the thickness.", "The cut isn't flat, but goes round some atoms.", "The cut breaks 11.7 In–Bi (3.56 Å), 5.8 In–In (3.47 Å) and 5.8 In–Te (3.23 Å) bonds per nm², for the two new faces together.", "The slab is bare and stoichiometric. A learned potential (PET-OMat) chose its cut and starting positions, from which r²SCAN+rVV10 relaxed it. A reconstruction may have been missed, and no other thickness was tried.", "The values leave out spin–orbit coupling."], "caution": "Some of these results are doubtful; see the notes after them.", "structure": {"cell": {"a": 7.322, "b": 4.682, "c": 9.878, "beta": 109.85}, "sites": [["In", "2e", 0.0026, 0.25, 0.3947], ["In", "2e", 0.6281, 0.25, 0.6151], ["In", "2e", 0.7003, 0.25, 0.9808], ["Bi", "2e", 0.5499, 0.25, 0.29], ["Te", "2e", 0.0253, 0.25, 0.8273]], "relaxed_in": "r²SCAN+rVV10", "starting_structure": "a calculated one from the Alexandria database", "slab": {"atoms": 20, "thickness_A": 18.6, "surface_cell": {"a": 4.68, "b": 7.32, "gamma": 90.0}}}, "values": {"surface_energy_J_per_m2": 0.37, "work_function_eV": 4.19, "tensile_surface_stress_averaged_over_directions_N_per_m": -0.2, "outer_atoms_move_out_from_slab_middle_A": {"In": -0.4}}, "ground_state": {"method": "r²SCAN+rVV10", "program": "dft", "energy_above_hull_meV_per_atom": 81, "magnetic_order": "none"}, "notes_on_the_results": {"notes": ["The slab has a gap of 0.15 eV, at whose middle the Fermi level is taken.", "The atoms of so soft a crystal can stay where the learned potential left them, with forces under the limit, so the outer atoms' moves are unsure.", "Another cut of this face gives 0.37 J/m².", "The remaining notes are on the crystal's structure and ground state.", "The ground state's bands, in r²SCAN+rVV10, touch or overlap only slightly, and that functional can close a real gap."]}, "run_times": {"this_property": ["The learned potential PET-OMat, first guess at the structure, which DFT may not use (10 atoms): 9 s on 4 vCPUs (Intel Xeon).", "The learned potential PET-OMat, screening and relaxations of candidate slabs, 3 runs (at most 128 atoms): from 34 s (1 face) to 4.3 min (13 faces) on 16 vCPUs, summing to 5.6 min.", "r²SCAN+rVV10 relaxation in a fixed cell, 6 runs (cell with vacuum): from 40 s (20 atoms, 40 k-points, 6 steps) to 2.7 min (40 atoms, 16 k-points, 10 steps) on 16 vCPUs (AMD EPYC), summing to 7.3 min.", "r²SCAN+rVV10 single point, 9 runs: from 23 s (10 atoms, 720 k-points) to 98 s (40 atoms, 36 k-points, cell with vacuum) on 16 vCPUs (AMD EPYC), summing to 6.9 min.", "r²SCAN+rVV10 single point with band energies, 3 runs (20 atoms, cell with vacuum): from 45 s (72 k-points, bands at 18 k-points) to 57 s (96 k-points, bands at 22 k-points) on 16 vCPUs (AMD EPYC), summing to 2.5 min.", "r²SCAN+rVV10 single point (10 atoms, 720 k-points): 2.4 min on 4 vCPUs (Intel Xeon Platinum 8488C).", "Together these used 6.1 vCPU-hours.", "These runs were for 6 cuts of its faces together."]}}